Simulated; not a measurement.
{"material": "amorphous Al₂Si₂O₇ on monolayer WS₂", "family": "amorphous insulators on monolayer channels", "design": {"channel": "WS2", "host": "Al", "guest": "Si", "share": 0.5, "nitrogen": 0}, "what": "one periodic stack of amorphous Al₂Si₂O₇ and monolayer WS₂, with two interfaces", "formula": "Al24W12H8O88S24Si24", "method": "A stack is periodic, with one perfect trigonal prismatic sheet of 12 formula units between the two faces of a film of the insulator. The film was melted and quenched alone by the learned potential PET-MAD, with every mass set to 25 u, and four hydrogens on each face, which extra anions balance (two H₂O in an oxide). Restraints kept it within 21 Å, the anions apart, and each hydrogen on an anion near its face. That potential, with D3's dispersion, laid the sheet on the film and set the stack's height. Then r²SCAN+rVV10 relaxed its atoms for up to about eight steps at Γ, and r²SCAN at one other k-point lined up the sheet and the film's middle by the potentials at their atoms. The insulator's edges are medians over 6 cells of the glass alone, which PET-MAD quenched and r²SCAN relaxed. They are from PBE0 with 1/ε∞ of exact exchange, in one snapshot of PET-MAD's zero-point and 300 K vibrations. The sheet is cut from the 2H crystal, as r²SCAN+rVV10 relaxes that. Its edges are the free sheet's in HSE06, each moved as spin–orbit coupling moves r²SCAN's. The code is our DFT code, but for the crystal, the spin–orbit shifts and the glass's ε∞, which are VASP's.", "check_against_measurements": {"summary": "This method failed its check, against 20 barriers for holes by photoemission on MoS₂ and WS₂ of one or more layers. A change of insulator was 1.31 eV off (root mean square), where 0.5 was allowed and predicting no change gives 1.28. The values were 1.0 eV off, and the worst, one each of TiO₂ and ZnO, 2.5 eV. Three changes of channel on silica were 0.95 eV off, against 0.57. Six conduction edges by internal photoemission were from 0.4 eV too low to 1.4 eV too high. These figures are from before hydrogen was tethered to the anions in the melt. The channel's gap, which the barrier for electrons subtracts, is unchecked, as are the density, the permittivity and the bonds.", "properties": {}}, "caveats": ["The barriers rest on the dipoles of the film's faces, which the potential and the assumed amount of hydrogen set, and the standard errors leave that out. The potential feels no long-range field, and nothing keeps a film unpolarised. So a stack's barriers are for the film's middle, between faces whose own can differ by 2 eV. An insulator that is grown on a sheet may meet it quite differently, and its screening of the sheet's gap isn't included.", "A stack has a gap if r²SCAN gives it over 0.3 eV at its one k-point. The others are averaged in, and the mean is unsound if they are the majority.", "By our own rule, a cell is partly crystallised if its cations' strongest Bragg peak is over half a perfect crystal's. Glassy ones have 0.15 to 0.4 of it, and some lie between.", "The hybrid's gaps of these glasses can miss those of real films by about 2 eV either way. Silica's is 9.9 eV against a measured 8.9 (Afanas'ev and Stesmans, 2000).", "The quick quench leaves defects in some films, such as molecules of water, or silicon with under four anions."], "against_photoemission": "This very pair wasn't compared. In the check's Al₂O₃ on monolayer WS₂, the barrier for holes is 0.32 eV above one group's measured value. In the check's SiO₂ on monolayer WS₂, the barrier for holes is 0.97 eV above one group's measured value. In the check's SiO₂ on multilayer WS₂, the insulator's conduction edge over the channel's valence edge is 0.59 eV above one group's measured value, and the barrier for holes is 0.85 eV above one group's measured value. This design may miss by another amount.", "this_stack": {"electron_barrier_ev": 1.776, "hole_barrier_ev": 4.688, "r2scan_gap_at_one_k_point_ev": 2.451}, "mean_of_all_stacks": {"electron_barrier_ev": 2.26, "hole_barrier_ev": 4.204, "percent_with_a_gap": 100.0}, "partly_crystallised": false, "strongest_bragg_peak_of_the_cations": 0.219, "closest_pair_across_without_hydrogen": {"atoms": "S–O", "angstrom": 2.98}, "hydrogens_on_no_anion": 0, "oxygens_with_two_or_more_hydrogens": 0, "silicons_with_under_four_anions": 0, "quench_ps": 13.8, "structure_from_learned_potential": {"lattice_angstrom": [[10.97, 0.0, 0.0], [-5.485, 9.5, 0.0], [0.0, 0.0, 26.713]], "sites_fractional": [["W", 0.1508, 0.6551, 0.0544], ["S", 0.8171, 0.3218, 0.9964], ["S", 0.8187, 0.3222, 0.1133], ["W", 0.3176, 0.9883, 0.055], ["S", 0.9834, 0.6551, 0.9964], ["S", 0.985, 0.6545, 0.1132], ["W", 0.15, 0.1546, 0.0551], ["S", 0.8156, 0.82, 0.9977], ["S", 0.8182, 0.8217, 0.1144], ["W", 0.3173, 0.4881, 0.0548], ["S", 0.9838, 0.1535, 0.9963], ["S", 0.9841, 0.1552, 0.1132], ["W", 0.4843, 0.8225, 0.0558], ["S", 0.1514, 0.488, 0.9958], ["S", 0.1497, 0.4879, 0.1119], ["W", 0.4836, 0.3214, 0.0549], ["S", 0.1504, 0.9881, 0.997], ["S", 0.1506, 0.9884, 0.1136], ["W", 0.6508, 0.6548, 0.0563], ["S", 0.3168, 0.3212, 0.9966], ["S", 0.3167, 0.3218, 0.1133], ["W", 0.8174, 0.9877, 0.0554], ["S", 0.4859, 0.6567, 0.9981], ["S", 0.4824, 0.6545, 0.1142], ["W", 0.6507, 0.1548, 0.055], ["S", 0.3186, 0.8219, 0.9966], ["S", 0.3159, 0.8213, 0.1134], ["W", 0.817, 0.4881, 0.055], ["S", 0.4842, 0.1551, 0.9965], ["S", 0.484, 0.1554, 0.1133], ["W", 0.9836, 0.8211, 0.0555], ["S", 0.6503, 0.4895, 0.9969], ["S", 0.65, 0.4867, 0.1136], ["W", 0.9836, 0.3204, 0.0544], ["S", 0.6506, 0.9876, 0.9969], ["S", 0.6512, 0.9892, 0.1139], ["O", 0.5397, 0.1678, 0.6509], ["Si", 0.7415, 0.8251, 0.3207], ["O", 0.6756, 0.6297, 0.4607], ["O", 0.2149, 0.8813, 0.8777], ["Al", 0.7659, 0.4039, 0.5555], ["O", 0.6604, 0.4569, 0.5288], ["Al", 0.9461, 0.7401, 0.7366], ["O", 0.6114, 0.2886, 0.7926], ["O", 0.0569, 0.273, 0.6668], ["Si", 0.7095, 0.2492, 0.6485], ["O", 0.497, 0.0437, 0.3519], ["O", 0.7671, 0.396, 0.6208], ["O", 0.2839, 0.1822, 0.7286], ["O", 0.7801, 0.2073, 0.379], ["Al", 0.171, 0.4509, 0.6926], ["Al", 0.1624, 0.6961, 0.6555], ["Si", 0.5661, 0.5005, 0.4963], ["O", 0.7727, 0.0549, 0.5114], ["Si", 0.4253, 0.3312, 0.4017], ["Al", 0.0879, 0.3558, 0.7847], ["O", 0.3311, 0.0301, 0.8004], ["Si", 0.0664, 0.2628, 0.2627], ["Si", 0.8534, 0.6862, 0.2626], ["Si", 0.0662, 0.48, 0.5726], ["O", 0.0885, 0.0592, 0.8102], ["O", 0.9345, 0.2466, 0.2964], ["O", 0.4715, 0.6692, 0.4408], ["O", 0.9902, 0.3153, 0.5644], ["Al", 0.3905, 0.8237, 0.5823], ["O", 0.7133, 0.2256, 0.54], ["Al", 0.7404, 0.8263, 0.6822], ["O", 0.9529, 0.8417, 0.8993], ["O", 0.2123, 0.3655, 0.2894], ["Si", 0.3348, 0.6596, 0.4154], ["Si", 0.2298, 0.8619, 0.8177], ["Si", 0.4787, 0.8328, 0.8273], ["Al", 0.4999, 0.89, 0.3185], ["Al", 0.8867, 0.1769, 0.6966], ["O", 0.0578, 0.3242, 0.208], ["O", 0.806, 0.5796, 0.2152], ["O", 0.6695, 0.7201, 0.368], ["O", 0.2345, 0.6861, 0.4525], ["O", 0.2559, 0.3588, 0.5843], ["O", 0.7278, 0.7191, 0.2753], ["O", 0.0526, 0.4592, 0.7403], ["Si", 0.1912, 0.0454, 0.6896], ["O", 0.5187, 0.0308, 0.7304], ["O", 0.8034, 0.2933, 0.7017], ["O", 0.2054, 0.7657, 0.5923], ["O", 0.2826, 0.658, 0.689], ["Al", 0.838, 0.1557, 0.5684], ["O", 0.8318, 0.9967, 0.7074], ["Si", 0.6346, 0.7229, 0.4259], ["O", 0.5442, 0.7512, 0.7984], ["O", 0.5512, 0.299, 0.3902], ["O", 0.2156, 0.5473, 0.5415], ["O", 0.273, 0.9286, 0.4238], ["O", 0.9965, 0.0649, 0.462], ["O", 0.4527, 0.8988, 0.6407], ["Si", 0.1482, 0.7687, 0.4397], ["O", 0.0462, 0.1067, 0.2528], ["Al", 0.625, 0.1983, 0.3855], ["O", 0.3149, 0.7823, 0.8048], ["Si", 0.0135, 0.6088, 0.3399], ["Al", 0.6825, 0.7198, 0.7883], ["O", 0.3548, 0.3075, 0.8259], ["Si", 0.8412, 0.9682, 0.4827], ["O", 0.9661, 0.4522, 0.3566], ["O", 0.051, 0.7034, 0.3908], ["O", 0.8427, 0.8747, 0.8061], ["O", 0.8218, 0.5302, 0.7546], ["O", 0.1426, 0.6623, 0.3011], ["O", 0.2765, 0.958, 0.6822], ["O", 0.5639, 0.0024, 0.8276], ["Al", 0.612, 0.0664, 0.5047], ["O", 0.4757, 0.9231, 0.5324], ["Si", 0.8964, 0.8952, 0.5806], ["Al", 0.916, 0.478, 0.7168], ["Al", 0.06, 0.7423, 0.552], ["Si", 0.3379, 0.5146, 0.5629], ["O", 0.5517, 0.0706, 0.4422], ["O", 0.2393, 0.3996, 0.7485], ["O", 0.4758, 0.5488, 0.5324], ["Al", 0.9895, 0.8907, 0.8388], ["Al", 0.2676, 0.152, 0.7964], ["Si", 0.4485, 0.012, 0.6772], ["O", 0.0888, 0.5128, 0.6334], ["O", 0.9892, 0.8396, 0.2487], ["O", 0.4501, 0.3814, 0.4607], ["O", 0.4363, 0.4446, 0.3615], ["O", 0.0436, 0.9389, 0.7195], ["Si", 0.2845, 0.7028, 0.2703], ["Al", 0.1136, 0.2142, 0.6128], ["Si", 0.6519, 0.4463, 0.7752], ["O", 0.9634, 0.5423, 0.552], ["Si", 0.9331, 0.2907, 0.3543], ["O", 0.4119, 0.5169, 0.9022], ["O", 0.659, 0.5637, 0.8135], ["O", 0.4162, 0.8163, 0.3835], ["O", 0.9565, 0.1896, 0.7626], ["O", 0.3896, 0.6585, 0.2986], ["O", 0.7263, 0.8885, 0.4398], ["O", 0.0054, 0.8388, 0.5863], ["Al", 0.3726, 0.3784, 0.7214], ["O", 0.5622, 0.7481, 0.691], ["O", 0.8357, 0.8591, 0.524], ["O", 0.3837, 0.872, 0.2709], ["O", 0.1807, 0.0143, 0.3127], ["O", 0.4075, 0.6639, 0.602], ["O", 0.9126, 0.9324, 0.328], ["Si", 0.4191, 0.6541, 0.6648], ["Al", 0.5293, 0.1067, 0.7884], ["O", 0.3572, 0.4832, 0.6706], ["O", 0.7743, 0.8199, 0.6206], ["Si", 0.0354, 0.9766, 0.2847], ["O", 0.2494, 0.5316, 0.3802], ["Si", 0.4227, 0.962, 0.4045], ["Al", 0.9443, 0.02, 0.7626], ["O", 0.6644, 0.9141, 0.3117], ["O", 0.0161, 0.6636, 0.6933], ["O", 0.1796, 0.1135, 0.6394], ["Al", 0.3276, 0.4907, 0.3301], ["O", 0.0759, 0.7784, 0.4895], ["O", 0.9543, 0.0713, 0.5849], ["O", 0.546, 0.4328, 0.7301], ["O", 0.1412, 0.3887, 0.8451], ["O", 0.889, 0.6182, 0.3107], ["O", 0.2661, 0.1973, 0.4042], ["O", 0.0374, 0.2574, 0.3855], ["O", 0.7797, 0.7337, 0.7281], ["O", 0.2318, 0.6288, 0.2154], ["Al", 0.1015, 0.1658, 0.4143], ["O", 0.7719, 0.1449, 0.6314], ["Al", 0.3026, 0.408, 0.8579], ["O", 0.4569, 0.7834, 0.8866], ["O", 0.0625, 0.7973, 0.7974], ["H", 0.8405, 0.5146, 0.214], ["H", 0.2433, 0.9883, 0.2967], ["H", 0.1078, 0.4263, 0.2079], ["H", 0.3075, 0.6441, 0.1932], ["H", 0.1489, 0.8007, 0.897], ["H", 0.0205, 0.8922, 0.9252], ["H", 0.4259, 0.6113, 0.9036], ["H", 0.4655, 0.8548, 0.9096]]}, "structure_after_r2scan": {"lattice_angstrom": [[10.97, 0.0, 0.0], [-5.485, 9.5, 0.0], [0.0, 0.0, 26.713]], "sites_fractional": [["W", 0.0975, 0.6535, 0.0535], ["S", 0.7632, 0.3201, 0.9951], ["S", 0.764, 0.32, 0.1128], ["W", 0.2639, 0.9874, 0.054], ["S", 0.93, 0.6527, 0.9954], ["S", 0.9318, 0.654, 0.1122], ["W", 0.097, 0.1537, 0.0541], ["S", 0.7626, 0.819, 0.9954], ["S", 0.7645, 0.8204, 0.1132], ["W", 0.263, 0.4858, 0.054], ["S", 0.9301, 0.1525, 0.995], ["S", 0.9295, 0.1527, 0.1126], ["W", 0.43, 0.8207, 0.0543], ["S", 0.0972, 0.486, 0.9948], ["S", 0.0953, 0.4863, 0.1118], ["W", 0.4308, 0.3207, 0.0537], ["S", 0.0977, 0.9879, 0.9955], ["S", 0.0971, 0.9872, 0.1129], ["W", 0.5976, 0.6531, 0.0546], ["S", 0.2635, 0.32, 0.9951], ["S", 0.2643, 0.3198, 0.1127], ["W", 0.7637, 0.9861, 0.054], ["S", 0.4305, 0.6538, 0.9967], ["S", 0.4298, 0.6532, 0.113], ["W", 0.597, 0.1538, 0.054], ["S", 0.264, 0.8209, 0.9949], ["S", 0.2628, 0.8203, 0.1127], ["W", 0.7633, 0.4864, 0.0541], ["S", 0.4306, 0.1538, 0.9951], ["S", 0.4305, 0.154, 0.1127], ["W", 0.9304, 0.8205, 0.054], ["S", 0.5977, 0.4876, 0.9952], ["S", 0.597, 0.4859, 0.1131], ["W", 0.9297, 0.3192, 0.0536], ["S", 0.597, 0.9867, 0.9955], ["S", 0.5973, 0.9872, 0.1128], ["O", 0.5604, 0.1707, 0.6507], ["Si", 0.7337, 0.8217, 0.3209], ["O", 0.6844, 0.628, 0.4588], ["O", 0.2028, 0.9004, 0.87], ["Al", 0.7863, 0.4066, 0.556], ["O", 0.6869, 0.4659, 0.5289], ["Al", 0.9634, 0.7425, 0.7349], ["O", 0.6298, 0.2913, 0.79], ["O", 0.0757, 0.275, 0.6664], ["Si", 0.7302, 0.2494, 0.6486], ["O", 0.4937, 0.0327, 0.3526], ["O", 0.7896, 0.3978, 0.6214], ["O", 0.3005, 0.1879, 0.7277], ["O", 0.7799, 0.1958, 0.3688], ["Al", 0.1902, 0.4542, 0.6914], ["Al", 0.1786, 0.6959, 0.6539], ["Si", 0.5852, 0.5007, 0.497], ["O", 0.7901, 0.0579, 0.5114], ["Si", 0.437, 0.3309, 0.4038], ["Al", 0.1121, 0.3628, 0.7846], ["O", 0.3526, 0.034, 0.7958], ["Si", 0.0892, 0.2678, 0.263], ["Si", 0.8515, 0.6796, 0.2667], ["Si", 0.0859, 0.4803, 0.5713], ["O", 0.1129, 0.0581, 0.8109], ["O", 0.962, 0.2721, 0.2936], ["O", 0.4712, 0.6614, 0.4462], ["O", 0.009, 0.3156, 0.5633], ["Al", 0.4068, 0.826, 0.5807], ["O", 0.7309, 0.2284, 0.5401], ["Al", 0.7577, 0.8304, 0.6835], ["O", 0.9276, 0.8176, 0.8956], ["O", 0.2347, 0.3655, 0.291], ["Si", 0.3369, 0.6532, 0.4189], ["Si", 0.2471, 0.868, 0.8137], ["Si", 0.5029, 0.8425, 0.8297], ["Al", 0.4898, 0.8725, 0.3187], ["Al", 0.9094, 0.1795, 0.6985], ["O", 0.0891, 0.3194, 0.2061], ["O", 0.8033, 0.5723, 0.2199], ["O", 0.6556, 0.7215, 0.3687], ["O", 0.2347, 0.6795, 0.4549], ["O", 0.2733, 0.3603, 0.584], ["O", 0.7241, 0.7106, 0.2782], ["O", 0.0708, 0.4606, 0.7391], ["Si", 0.2106, 0.0507, 0.6889], ["O", 0.5393, 0.029, 0.7291], ["O", 0.8233, 0.2925, 0.702], ["O", 0.221, 0.7663, 0.5908], ["O", 0.3, 0.6621, 0.6883], ["Al", 0.856, 0.1568, 0.5682], ["O", 0.851, 0.9998, 0.7092], ["Si", 0.6329, 0.7192, 0.4277], ["O", 0.5692, 0.7617, 0.8004], ["O", 0.5566, 0.2927, 0.3883], ["O", 0.2353, 0.5474, 0.5403], ["O", 0.2869, 0.9286, 0.4286], ["O", 0.002, 0.0541, 0.459], ["O", 0.4677, 0.9001, 0.6391], ["Si", 0.1561, 0.7686, 0.4406], ["O", 0.056, 0.1055, 0.2581], ["Al", 0.6295, 0.1916, 0.3814], ["O", 0.3347, 0.7879, 0.8103], ["Si", 0.0144, 0.6022, 0.3419], ["Al", 0.7063, 0.7267, 0.7909], ["O", 0.3768, 0.3124, 0.8252], ["Si", 0.8495, 0.9634, 0.4827], ["O", 0.9676, 0.4492, 0.3637], ["O", 0.068, 0.7096, 0.3895], ["O", 0.87, 0.8777, 0.8062], ["O", 0.839, 0.5324, 0.7527], ["O", 0.1316, 0.6371, 0.2991], ["O", 0.2975, 0.9648, 0.682], ["O", 0.5862, 0.0118, 0.8274], ["Al", 0.6303, 0.0707, 0.5041], ["O", 0.493, 0.9256, 0.5308], ["Si", 0.9115, 0.896, 0.581], ["Al", 0.9336, 0.4795, 0.7161], ["Al", 0.0729, 0.7417, 0.5517], ["Si", 0.3576, 0.5165, 0.5632], ["O", 0.5688, 0.0722, 0.4414], ["O", 0.2617, 0.4076, 0.7473], ["O", 0.4973, 0.5488, 0.5343], ["Al", 0.0162, 0.8897, 0.842], ["Al", 0.2897, 0.1573, 0.7957], ["Si", 0.4676, 0.0143, 0.6762], ["O", 0.1104, 0.5139, 0.632], ["O", 0.9875, 0.8346, 0.2543], ["O", 0.4689, 0.3752, 0.4634], ["O", 0.4492, 0.45, 0.3661], ["O", 0.0626, 0.9438, 0.7181], ["Si", 0.2795, 0.6929, 0.2705], ["Al", 0.1309, 0.2155, 0.6123], ["Si", 0.6692, 0.4493, 0.7732], ["O", 0.9828, 0.5429, 0.5518], ["Si", 0.9408, 0.2912, 0.3524], ["O", 0.4454, 0.5289, 0.8994], ["O", 0.6743, 0.5641, 0.8119], ["O", 0.4223, 0.8098, 0.3872], ["O", 0.9842, 0.194, 0.7633], ["O", 0.3909, 0.6605, 0.3022], ["O", 0.7253, 0.8836, 0.4428], ["O", 0.0199, 0.8386, 0.5865], ["Al", 0.392, 0.3836, 0.7195], ["O", 0.5792, 0.7544, 0.6907], ["O", 0.846, 0.8572, 0.5249], ["O", 0.3713, 0.8619, 0.2729], ["O", 0.1634, 0.001, 0.3252], ["O", 0.4249, 0.6676, 0.601], ["O", 0.9028, 0.9287, 0.3307], ["Si", 0.4374, 0.66, 0.664], ["Al", 0.5502, 0.1102, 0.7861], ["O", 0.3763, 0.4888, 0.6689], ["O", 0.7911, 0.824, 0.6218], ["Si", 0.0307, 0.9707, 0.2901], ["O", 0.2544, 0.5261, 0.3829], ["Si", 0.4336, 0.9585, 0.4071], ["Al", 0.9686, 0.0222, 0.764], ["O", 0.6582, 0.9098, 0.3082], ["O", 0.0325, 0.664, 0.6912], ["O", 0.1993, 0.1163, 0.6379], ["Al", 0.3392, 0.4921, 0.3332], ["O", 0.0776, 0.7759, 0.4892], ["O", 0.9721, 0.0723, 0.5843], ["O", 0.5645, 0.4347, 0.7275], ["O", 0.1696, 0.3998, 0.8445], ["O", 0.8872, 0.613, 0.3154], ["O", 0.2758, 0.2019, 0.4064], ["O", 0.0376, 0.2484, 0.3842], ["O", 0.7971, 0.7366, 0.7283], ["O", 0.2407, 0.6198, 0.2155], ["Al", 0.1068, 0.1597, 0.412], ["O", 0.7903, 0.1446, 0.6308], ["Al", 0.3301, 0.4175, 0.8572], ["O", 0.4808, 0.7979, 0.8892], ["O", 0.0836, 0.7957, 0.7917], ["H", 0.8491, 0.5183, 0.2145], ["H", 0.2487, 0.0136, 0.3101], ["H", 0.1314, 0.4208, 0.2038], ["H", 0.3195, 0.6463, 0.1932], ["H", 0.2018, 0.8514, 0.9004], ["H", 0.9626, 0.7942, 0.9245], ["H", 0.4535, 0.6198, 0.9046], ["H", 0.5302, 0.875, 0.9123]]}, "definitions": "The barrier for holes is the channel's valence edge less the insulator's, and that for electrons is the insulator's conduction edge less the channel's. By our own rule, the glass's valence edge passes over one filled level for every 20 anions, which in oxides usually puts it 0.2 to 0.7 eV under the highest, and with nitrogen can put it further. Its conduction edge passes over up to as many empty levels that are spread over fewer than ten atoms.", "run_times": ["r²SCAN and HSE06 on the channel in our DFT code, 2 runs (3 to 12 atoms): 22 to 28 s each on 16 vCPUs (AMD EPYC, Intel Xeon).", "melt, quench and vibrations of the glass with PET-MAD, 6 runs (121 atoms): 1,973 to 2,787 s each on 4 vCPUs (AMD EPYC).", "r²SCAN relaxation of the glass in our DFT code, 6 runs (121 atoms): 88 to 274 s each on 16 vCPUs (AMD EPYC).", "levels of the glass in our DFT code, once with HSE06 and twice with dielectric-dependent PBE0, 6 runs (121 atoms): 221 to 248 s each on 16 vCPUs (AMD EPYC).", "melt and quench of the film with PET-MAD, 16 runs (144 atoms): 880 to 1,830 s each on 4 vCPUs (AMD EPYC, Intel Xeon).", "relaxation of the sheet on the film with PET-MAD and D3, 16 runs (180 atoms): 445 to 787 s each on 4 vCPUs (AMD EPYC).", "r²SCAN+rVV10 relaxation of the stack in our DFT code, 16 runs (180 atoms): 59 to 213 s each on 16 vCPUs (AMD EPYC, Intel Xeon)."]}